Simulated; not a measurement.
{"case": "Ni in place of Ti at the interface of TiSi(111) on Si(001)", "method": "The results below are calculated by density functional theory, and not measured. Each follows the name of its functional. The learned potential PET-MAD relaxed 264 starting structures. From its lowest and undistorted sites, r²SCAN in our DFT code (PAW, 500 eV, Gaussian smearing of 0.1 eV) relaxed 28 to 0.02 eV/Å on a shifted 3×2 k-mesh, and gave the listed sites' values on 6×4. The slab has a dipole correction. Its two ends are held, at the distance that PET-MAD's relaxation or else the clean cell gave, unless r²SCAN's stress across it was over 0.3 GPa and so reset that. HSE06, also in our DFT code, ran on the whole cell at r²SCAN's structures. Its value is its difference from r²SCAN on 3×2, added to r²SCAN's. Taking that on 2×1 instead moves the energies and shifts that are given by up to 0.03 eV. For 4 of HSE06's sites our DFT code warned that a state with a gap or unpaired electrons might lie lower, which wasn't pursued. Band edges are the bulk crystal's in the same functional, placed in the cell by the potential at its atoms. For the lower density, only each region's lowest site, and any undistorted rival of a distorted one, were relaxed again by r²SCAN in a wider cell, with spin where they had it and values on 2×3. The meshes leave a change of under about 0.03 eV between the densities unresolved. A site has spin only where a moment is given. Nothing has spin–orbit coupling.", "check_against_measurements": "This method failed its check against measurements: r²SCAN missed 14 segregation and partition energies at silicides and germanides by 0.46 eV (root mean square), against 0.28 eV for guessing zero, though nearly all of those rest on one study each and about half weren't at equilibrium. Its shifts at the lowest site missed 22 measured changes in the effective barrier, mostly at unknown densities of dopant, by 0.26 eV, against 0.29 eV for guessing no change, and had the right sign for only 11 of the 15 that were 0.1 eV or more. No measurement tested the segregation energy from the semiconductor's interior, which site is lowest, the barriers themselves, or any value in HSE06 or at the lower density.", "numerical_checks": "In 24 cases at contacts, r²SCAN single points in VASP came within 0.08 eV of our DFT code's for one segregation energy each and any shift, and a finer k-mesh moved those by up to 0.04 eV. A longer search found no lower site for that energy but for a form of Se in Si that only a dense sheet can take. A slab thinner by a fifth moved four dopants' energies at one contact by up to 0.07 eV from the semiconductor's interior and 0.13 eV from the metal's.", "limits": "This is one ordered interface at 0 K, with one dopant atom in each cell. It has no steps, dislocations, vacancies, clusters or second phases, which can dominate a real sample, and nothing tests whether so much of the dopant would dissolve.", "interface": "Calculated figures here are r²SCAN's, unless another method is named. TiSi (FeB type, space group Pnma, with a = 6.51, b = 3.63 and c = 4.99 Å before straining) is laid with its (111) face on Si(001), and its [1 0 −1] direction along the semiconductor's [1 0 0]. The semiconductor has r²SCAN's own lattice, and the contact is strained to fit it, by −0.3% along that direction and +1.3% across it, with a shear strain of 2.8%. This orientation was picked because it fits a small cell, and needn't be the one in which a real film grows. The Si ends in a plane of 6 Si, with 1 bond between those atoms. The next plane has 3 Si, and the one over it 4 Ti and 2 Si. The bonds from the semiconductor to the contact, up to 1.2 times the sum of the covalent radii, are 14 Si–Ti of 2.57 to 3.15 Å and 7 Si–Si of 2.34 to 2.54 Å. The slab has 29 Å of the semiconductor under 16 Å of the contact. The contact's far face is held on the strained crystal's sites, and is bare. Hydrogen closes every bond of the semiconductor's far face. The learned potential PET-MAD searched over where each crystal ends and how the two lie, with single atoms of Ti and Si added or removed, and r²SCAN relaxed 10 of its lowest structures. The lowest of those was taken. Short anneals with that potential then found no lower arrangement of the same atoms. The search may have missed a lower structure, and kept only abrupt ones, so any mixing or further reaction of the two crystals is left out. The structure wasn't compared with a measured one.", "definitions": "The segregation energy is that of the cell with Ni on the lowest site found at the interface, less that with it on the lowest found in one side's interior, both in place of Ti. It is negative where the dopant prefers the interface, which reaches from about 3.9 Å under the boundary to 3.5 Å over it. The boundary is the height at which Si, below, meets TiSi. The energies in sites count from that lowest site at the interface. Every cell is neutral and has one dopant, so in an interior too the dopants form a sheet. Its carriers can pass to the other side, 1 to 2 nm away, so that reference isn't a bulk crystal's at a set Fermi level. The shift is the doped cell's barrier for electrons less the clean cell's, from the electrostatic potential at the deep atoms of each side, so that it includes any band bending in the first 1 to 2 nm. The barrier for holes changes by as much the other way. A barrier lies between the Fermi level and a band edge of bulk Si, and is negative where the Fermi level is in that band. Ni was also tried in place of Si or as an interstitial, with DFT only where the potential put that near the lowest. Sites that replace different atoms are compared at the chemical potentials that the crystals Si and TiSi set.", "warnings": ["Some of these results are doubtful; see the notes after them."], "dopant_density_in_1e14_per_cm2": 1.12, "segregation_energy_eV": {"from the interior of TiSi": {"r2SCAN": -0.97, "HSE06": -1.01}}, "electron_barrier_shift_eV": {"r2SCAN": 0.01, "HSE06": 0.01}, "lowest_site_at_the_interface": {"relaxed_in": "r2SCAN", "place": "the second atomic layer of TiSi", "sort": "in place of Ti", "height_over_the_boundary_A": 1.5, "neighbours": "5 Si at 2.30 to 2.57 Å and 3 Ti at 2.74 to 3.25 Å", "replaces_atom": 149, "moved_off_that_site_A": 0.6}, "barriers_eV": {"r2SCAN": {"clean": {"for electrons": 0.38, "for holes": 0.4}, "doped": {"for electrons": 0.39, "for holes": 0.39}}, "HSE06": {"clean": {"for electrons": 0.52, "for holes": 0.63}, "doped": {"for electrons": 0.53, "for holes": 0.62}}}, "at_a_lower_density_in_r2SCAN": {"dopant_density_in_1e14_per_cm2": 0.56, "segregation_energy_eV": {"from the interior of TiSi": -0.94}, "electron_barrier_shift_eV": 0.02, "neighbours_at_the_interface": "5 Si at 2.30 to 2.53 Å and 3 Ti at 2.71 to 3.24 Å"}, "over_all_sorts_of_site_in_r2SCAN": {"lowest_sort": {"at the interface": "in place of Si", "inside Si": "as an interstitial", "inside TiSi": "in place of Ti"}, "segregation_energy_eV": {"from the interior of Si": -1.8, "from the interior of TiSi": -1.71}, "electron_barrier_shift_eV": 0.14}, "sites": [{"relaxed_in": "r2SCAN", "place": "the interior of Si", "sort": "as an interstitial", "height_over_the_boundary_A": -14.9, "neighbours": "6 Si at 2.29 to 2.36 Å", "counts_as_the_interface": false, "energy_eV": {"r2SCAN": 1.08}}, {"relaxed_in": "r2SCAN", "place": "the interior of Si", "sort": "as an interstitial", "height_over_the_boundary_A": -13.6, "neighbours": "6 Si at 2.29 to 2.36 Å", "counts_as_the_interface": false, "energy_eV": {"r2SCAN": 1.07}}, {"relaxed_in": "r2SCAN", "place": "the first atomic layer of Si", "sort": "in place of Si", "height_over_the_boundary_A": -0.3, "neighbours": "5 Si at 2.24 to 2.40 Å and 2 Ti at 2.74 to 3.03 Å", "replaces_atom": 126, "counts_as_the_interface": true, "energy_eV": {"r2SCAN": -0.74, "HSE06": -0.66}, "electron_barrier_shift_eV": {"r2SCAN": 0.14, "HSE06": 0.16}}, {"relaxed_in": "r2SCAN", "place": "the second atomic layer of TiSi", "sort": "in place of Ti", "height_over_the_boundary_A": 1.1, "neighbours": "7 Si at 2.34 to 2.67 Å and 2 Ti at 2.89 to 3.17 Å", "replaces_atom": 163, "counts_as_the_interface": true, "energy_eV": {"r2SCAN": 0.24}, "electron_barrier_shift_eV": {"r2SCAN": -0.04}}, {"relaxed_in": "r2SCAN", "place": "the second atomic layer of TiSi", "sort": "in place of Ti", "height_over_the_boundary_A": 1.5, "neighbours": "5 Si at 2.30 to 2.57 Å and 3 Ti at 2.74 to 3.25 Å", "replaces_atom": 149, "moved_off_that_site_A": 0.6, "counts_as_the_interface": true, "energy_eV": {"r2SCAN": 0.0, "HSE06": 0.0}, "electron_barrier_shift_eV": {"r2SCAN": 0.01, "HSE06": 0.01}}, {"relaxed_in": "r2SCAN", "place": "the second atomic layer of TiSi", "sort": "in place of Ti", "height_over_the_boundary_A": 1.9, "neighbours": "4 Si at 2.25 to 2.54 Å and 4 Ti at 2.59 to 3.21 Å", "replaces_atom": 162, "moved_off_that_site_A": 0.9, "counts_as_the_interface": true, "energy_eV": {"r2SCAN": 0.19}, "electron_barrier_shift_eV": {"r2SCAN": 0.08}}, {"relaxed_in": "r2SCAN", "place": "the third atomic layer of TiSi", "sort": "in place of Ti", "height_over_the_boundary_A": 1.9, "neighbours": "6 Si at 2.27 to 2.91 Å and 4 Ti at 2.76 to 3.23 Å", "replaces_atom": 146, "moved_off_that_site_A": 0.6, "counts_as_the_interface": true, "energy_eV": {"r2SCAN": 0.19}, "electron_barrier_shift_eV": {"r2SCAN": 0.04}}, {"relaxed_in": "r2SCAN", "place": "the second atomic layer of TiSi", "sort": "in place of Ti", "height_over_the_boundary_A": 2.1, "neighbours": "7 Si at 2.30 to 3.10 Å and 4 Ti at 2.62 to 3.18 Å", "replaces_atom": 162, "moved_off_that_site_A": 0.7, "counts_as_the_interface": true, "energy_eV": {"r2SCAN": 0.08, "HSE06": 0.17}, "electron_barrier_shift_eV": {"r2SCAN": 0.1, "HSE06": 0.12}}, {"relaxed_in": "r2SCAN", "place": "the interior of TiSi", "sort": "in place of Ti", "height_over_the_boundary_A": 7.2, "neighbours": "7 Si at 2.29 to 3.08 Å and 5 Ti at 2.96 to 3.29 Å", "replaces_atom": 177, "moved_off_that_site_A": 0.4, "counts_as_the_interface": false, "energy_eV": {"r2SCAN": 0.97, "HSE06": 1.01}}, {"relaxed_in": "r2SCAN", "place": "the interior of TiSi", "sort": "in place of Ti", "height_over_the_boundary_A": 10.4, "neighbours": "6 Si at 2.29 to 3.04 Å and 4 Ti at 2.93 to 3.15 Å", "replaces_atom": 220, "moved_off_that_site_A": 0.5, "counts_as_the_interface": false, "energy_eV": {"r2SCAN": 1.01}}], "change_in_an_electrons_potential_energy": {"about": "In r²SCAN, with the dopant on that lowest site: the median over the other atoms in slices of 4 Å, against the deep atoms of Si.", "height_over_the_boundary_A": [-29, -26, -22, -18, -14, -10, -6, -2, 2, 6, 10, 14, 16], "eV": [0.0, 0.0, 0.0, 0.0, 0.0, 0.0, 0.0, -0.01, -0.02, -0.01, -0.01, -0.01, -0.01]}, "structures": {"about": "Cartesian positions in Å, both relaxed in r²SCAN. The doped one has the lowest site at the interface, and began from PET-MAD's relaxed structure. Atoms count from 1.", "cell": [[-7.6993, 0.0, 0.0], [-3.8496, -11.5489, 0.0], [0.0, 0.0, 59.9851]], "boundary_z": 36.85, "held_atoms": [1, 2, 9, 10, 17, 18, 25, 26, 33, 34, 41, 42, 49, 50, 51, 52, 53, 54, 55, 56, 57, 58, 59, 60, 201, 202, 203, 204, 205, 206, 208, 209, 235, 236, 237, 238, 239, 240, 242, 243], "clean": ["Si -3.858 -9.931 7.873", "Si -5.783 -1.884 9.159", "Si -9.633 -11.512 10.518", "Si -3.859 -3.852 11.878", "Si -3.859 -1.927 13.238", "Si -1.934 -5.774 14.599", "Si -1.934 -3.849 15.960", "Si -7.708 -7.699 17.322", "Si -3.858 -6.081 7.873", "Si -9.633 -9.583 9.159", "Si -9.633 -7.663 10.518", "Si -3.859 -0.001 11.878", "Si -7.708 -9.625 13.238", "Si -1.934 -1.924 14.599", "Si -5.784 -11.548 15.958", "Si -7.708 -3.849 17.321", "Si -7.708 -9.932 7.874", "Si -1.934 -1.884 9.160", "Si -5.783 -11.512 10.518", "Si -7.708 -3.851 11.878", "Si -7.708 -1.927 13.238", "Si -5.784 -5.774 14.599", "Si -5.784 -3.849 15.959", "Si -3.859 -7.699 17.322", "Si -7.708 -6.081 7.873", "Si -5.783 -9.584 9.159", "Si -5.783 -7.663 10.518", "Si -0.009 -0.001 11.878", "Si -3.859 -9.625 13.238", "Si -5.783 -1.924 14.598", "Si -9.633 -11.548 15.958", "Si -3.859 -3.849 17.321", "Si -7.708 -2.232 7.874", "Si -5.783 -5.734 9.159", "Si -5.783 -3.814 10.518", "Si -3.859 -7.701 11.877", "Si -3.859 -5.776 13.238", "Si -9.633 -9.622 14.599", "Si -9.633 -7.698 15.961", "Si -7.709 -11.548 17.319", "Si -3.858 -2.232 7.874", "Si -1.933 -5.734 9.159", "Si -1.934 -3.813 10.518", "Si -7.708 -7.701 11.877", "Si -7.708 -5.776 13.238", "Si -5.784 -9.622 14.599", "Si -5.784 -7.698 15.960", "Si -3.859 -11.548 17.318", "H -3.858 -11.405 7.670", "H -3.859 -9.365 6.500", "H -3.858 -5.515 6.500", "H -3.858 -7.554 7.671", "H -7.708 -9.365 6.501", "H -7.708 -11.405 7.671", "H -7.708 -7.554 7.670", "H -7.708 -5.514 6.500", "H -7.708 -3.705 7.672", "H -7.708 -1.666 6.501", "H -3.858 -1.666 6.501", "H -3.858 -3.705 7.672", "Si -7.708 -5.774 18.683", "Si -5.784 -9.627 20.043", "Si -5.783 -7.702 21.402", "Si -0.009 -0.003 22.768", "Si -3.858 -9.627 24.128", "Si -5.785 -1.927 25.503", "Si -5.781 -0.001 26.867", "Si -3.852 -3.879 28.206", "Si -7.708 -1.923 18.679", "Si -5.783 -5.774 20.045", "Si -5.784 -3.845 21.402", "Si -3.859 -7.702 22.764", "Si -3.860 -5.769 24.112", "Si -9.632 -9.630 25.491", "Si -9.638 -7.693 26.830", "Si -7.702 -11.546 28.231", "Si -3.859 -5.773 18.683", "Si -9.634 -9.626 20.043", "Si -9.633 -7.701 21.402", "Si -3.860 -0.003 22.767", "Si -7.709 -9.627 24.127", "Si -1.935 -1.923 25.498", "Si -5.781 -11.544 26.862", "Si -7.721 -3.861 28.213", "Si -3.859 -1.923 18.679", "Si -1.934 -5.773 20.044", "Si -1.934 -3.844 21.401", "Si -7.708 -7.703 22.762", "Si -7.708 -5.773 24.112", "Si -5.784 -9.626 25.488", "Si -5.784 -7.685 26.825", "Si -3.857 -11.543 28.232", "Si -7.709 -9.625 18.682", "Si -1.934 -1.922 20.039", "Si -1.934 -0.002 21.406", "Si -7.709 -3.843 22.763", "Si -7.708 -1.925 24.136", "Si -5.784 -5.766 25.470", "Si -5.787 -3.861 26.856", "Si -3.865 -7.692 28.187", "Si -3.859 -9.625 18.681", "Si -5.784 -1.923 20.040", "Si -5.785 -0.001 21.405", "Si -3.859 -3.842 22.761", "Si -3.861 -1.923 24.135", "Si -1.934 -5.775 25.467", "Si -1.935 -3.863 26.839", "Si -7.708 -7.675 28.177", "Si -3.834 -1.960 29.558", "Si -1.946 -5.809 30.969", "Si -1.917 -3.900 32.336", "Si -7.688 -7.703 33.789", "Si -7.536 -5.810 35.227", "Si -4.627 -9.305 37.504", "Si -7.704 -9.576 29.544", "Si -1.930 -1.958 30.955", "Si -5.820 -11.521 32.233", "Si -7.665 -3.937 33.686", "Si -7.725 -1.875 34.763", "Si -5.546 -5.709 36.749", "Si -7.713 -1.939 29.573", "Si -5.799 -5.791 30.933", "Si -5.770 -3.879 32.291", "Si -3.909 -7.658 33.743", "Si -3.757 -5.735 35.166", "Si -9.731 -9.607 36.410", "Si -3.865 -9.591 29.568", "Si -5.763 -1.968 30.894", "Si -9.607 -11.525 32.125", "Si -3.862 -3.886 33.678", "Si -3.902 -1.893 34.922", "Si -1.785 -5.181 36.422", "Si -3.862 -5.800 29.585", "Si -9.621 -9.547 30.902", "Si -9.637 -7.700 32.403", "Si -7.779 -11.535 33.571", "Si -7.758 -9.695 35.081", "Si -1.911 -1.661 36.153", "Si -7.728 -5.784 29.582", "Si -5.798 -9.578 30.922", "Si -5.808 -7.680 32.344", "Si -11.512 -11.526 33.430", "Si -3.900 -9.708 34.920", "Si -5.879 -1.820 36.225", "Si -10.914 -11.506 37.156", "Ti -4.500 -7.218 38.788", "Ti -10.299 -9.972 39.094", "Ti -1.637 -0.213 38.438", "Ti -7.243 -9.142 38.001", "Si -5.168 -9.632 39.776", "Si -9.566 -7.716 37.968", "Si -8.085 -11.374 38.860", "Ti -6.217 -5.627 41.394", "Ti -4.461 -8.285 41.789", "Ti -7.342 -10.124 41.067", "Ti -9.154 -7.418 40.612", "Si -3.677 -6.067 40.881", "Si -6.653 -7.752 40.055", "Si -9.891 -9.631 41.631", "Ti -6.252 -1.584 38.875", "Ti -4.589 -4.208 39.148", "Ti -7.573 -6.041 38.372", "Ti -1.547 -3.304 38.162", "Si -7.106 -3.908 39.760", "Si -3.768 -2.017 38.203", "Si -6.699 -3.687 37.422", "Si -2.442 -5.573 38.844", "Ti -4.274 -11.388 41.417", "Ti -6.360 -2.520 41.804", "Ti -1.608 -4.359 41.050", "Ti -3.332 -1.653 40.736", "Si -5.553 -0.270 40.892", "Si -0.796 -1.966 40.119", "Si -4.127 -3.877 41.646", "Si -5.817 -10.706 36.060", "Si -7.009 -7.982 42.409", "Ti -8.041 -3.951 44.092", "Ti -6.277 -6.632 44.466", "Ti -9.178 -8.443 43.778", "Ti -3.259 -5.760 43.397", "Si -8.807 -6.306 45.092", "Si -5.502 -4.405 43.543", "Si -8.435 -6.089 42.733", "Si -4.030 -7.981 44.320", "Ti -2.165 -2.271 46.767", "Ti -8.088 -4.965 47.145", "Ti -3.293 -6.780 46.456", "Ti -5.072 -4.099 46.066", "Si -2.927 -4.641 47.770", "Si -7.316 -2.735 46.230", "Si -2.535 -4.412 45.436", "Si -5.842 -6.319 47.005", "Ti -3.985 -0.604 49.421", "Ti -2.210 -3.310 49.804", "Ti -5.107 -5.107 49.157", "Ti -6.876 -2.434 48.763", "Si -4.719 -2.963 50.497", "Si -1.430 -1.076 48.913", "Si -4.356 -2.752 48.125", "Si -7.660 -4.658 49.681", "Ti -9.635 -10.484 52.133", "Ti -4.007 -1.614 52.528", "Ti -6.910 -3.435 51.829", "Ti -0.989 -0.756 51.433", "Si -6.541 -1.296 53.156", "Si -7.087 -10.945 51.591", "Si -6.147 -1.068 50.814", "Si -1.759 -2.974 52.371", "Si -4.125 -10.956 53.485", "Si -1.207 -2.220 42.437", "Ti -6.129 -9.712 44.083", "Ti -0.489 -0.851 44.480", "Ti -3.399 -2.672 43.774", "Ti -9.024 -11.529 43.401", "Si -3.029 -0.530 45.101", "Si -3.569 -10.170 43.543", "Si -2.627 -0.305 42.766", "Si -5.946 -2.209 44.328", "Ti -7.948 -8.043 46.763", "Ti -6.158 -10.738 47.150", "Ti -5.216 -1.004 46.460", "Ti -10.848 -9.870 46.065", "Si -8.703 -10.412 47.772", "Si -5.394 -8.511 46.228", "Si -8.310 -10.184 45.439", "Si -7.762 -0.543 47.011", "Ti -9.760 -6.379 49.422", "Ti -7.983 -9.082 49.804", "Ti -10.882 -10.882 49.160", "Ti -4.953 -8.207 48.763", "Si -10.494 -8.737 50.497", "Si -7.205 -6.851 48.911", "Si -10.134 -8.525 48.124", "Si -5.734 -10.431 49.683", "Ti -3.860 -4.710 52.133", "Ti -9.781 -7.388 52.528", "Ti -4.986 -9.209 51.829", "Ti -6.764 -6.531 51.433", "Si -4.616 -7.071 53.156", "Si -9.012 -5.170 51.591", "Si -4.222 -6.841 50.812", "Si -7.533 -8.748 52.371", "Si -6.050 -5.181 53.485"], "doped": ["Si -3.858 -9.931 7.827", "Si -5.783 -1.884 9.113", "Si -9.641 -11.512 10.473", "Si -3.869 -3.849 11.834", "Si -3.875 -1.924 13.195", "Si -1.952 -5.770 14.557", "Si -1.959 -3.845 15.919", "Si -7.735 -7.694 17.282", "Si -3.858 -6.081 7.827", "Si -9.633 -9.583 9.113", "Si -9.641 -7.662 10.473", "Si -3.869 0.001 11.834", "Si -7.724 -9.623 13.195", "Si -1.952 -1.921 14.557", "Si -5.808 -11.544 15.917", "Si -7.735 -3.844 17.281", "Si -7.708 -9.932 7.827", "Si -1.934 -1.884 9.113", "Si -5.791 -11.512 10.473", "Si -7.718 -3.849 11.834", "Si -7.724 -1.924 13.195", "Si -5.802 -5.770 14.557", "Si -5.808 -3.845 15.919", "Si -3.886 -7.694 17.282", "Si -7.708 -6.081 7.827", "Si -5.783 -9.583 9.113", "Si -5.791 -7.662 10.473", "Si -0.019 0.001 11.834", "Si -3.875 -9.623 13.195", "Si -5.802 -1.921 14.557", "Si -9.658 -11.544 15.917", "Si -3.885 -3.844 17.281", "Si -7.708 -2.232 7.828", "Si -5.783 -5.734 9.112", "Si -5.791 -3.813 10.473", "Si -3.868 -7.698 11.833", "Si -3.875 -5.774 13.195", "Si -9.651 -9.619 14.557", "Si -9.658 -7.694 15.920", "Si -7.735 -11.543 17.279", "Si -3.858 -2.232 7.828", "Si -1.933 -5.733 9.112", "Si -1.942 -3.813 10.473", "Si -7.718 -7.698 11.833", "Si -7.724 -5.774 13.195", "Si -5.802 -9.619 14.557", "Si -5.808 -7.694 15.920", "Si -3.885 -11.543 17.278", "H -3.858 -11.404 7.624", "H -3.859 -9.365 6.454", "H -3.858 -5.515 6.454", "H -3.858 -7.554 7.624", "H -7.708 -9.365 6.454", "H -7.708 -11.405 7.625", "H -7.708 -7.554 7.623", "H -7.708 -5.514 6.454", "H -7.708 -3.705 7.626", "H -7.708 -1.666 6.455", "H -3.858 -1.666 6.454", "H -3.858 -3.705 7.626", "Si -7.741 -5.768 18.644", "Si -5.819 -9.621 20.005", "Si -5.825 -7.696 21.365", "Si -0.052 0.005 22.733", "Si -3.907 -9.619 24.094", "Si -5.835 -1.918 25.469", "Si -5.836 0.008 26.834", "Si -3.916 -3.863 28.181", "Si -7.742 -1.918 18.640", "Si -5.819 -5.767 20.007", "Si -5.826 -3.838 21.365", "Si -3.903 -7.696 22.727", "Si -3.912 -5.763 24.075", "Si -9.683 -9.620 25.458", "Si -9.695 -7.682 26.799", "Si -7.761 -11.537 28.202", "Si -3.892 -5.768 18.644", "Si -9.669 -9.619 20.005", "Si -9.675 -7.694 21.366", "Si -3.904 0.006 22.732", "Si -7.758 -9.619 24.092", "Si -1.988 -1.913 25.463", "Si -5.838 -11.535 26.830", "Si -7.786 -3.858 28.171", "Si -3.892 -1.918 18.641", "Si -1.969 -5.767 20.007", "Si -1.975 -3.838 21.364", "Si -7.752 -7.695 22.727", "Si -7.760 -5.764 24.079", "Si -5.836 -9.617 25.455", "Si -5.843 -7.676 26.794", "Si -3.915 -11.532 28.198", "Si -7.742 -9.620 18.642", "Si -1.969 -1.916 20.002", "Si -1.976 0.005 21.370", "Si -7.753 -3.836 22.727", "Si -7.758 -1.917 24.101", "Si -5.837 -5.758 25.436", "Si -5.845 -3.853 26.823", "Si -3.925 -7.677 28.156", "Si -3.892 -9.620 18.642", "Si -5.819 -1.916 20.002", "Si -5.826 0.006 21.368", "Si -3.902 -3.834 22.726", "Si -3.911 -1.915 24.099", "Si -1.991 -5.766 25.433", "Si -2.000 -3.853 26.805", "Si -7.769 -7.667 28.149", "Si -3.911 -1.943 29.541", "Si -2.006 -5.800 30.943", "Si -1.968 -3.888 32.306", "Si -7.737 -7.699 33.758", "Si -7.558 -5.810 35.211", "Si -4.647 -9.286 37.476", "Si -7.772 -9.569 29.517", "Si -1.991 -1.949 30.919", "Si -5.908 -11.512 32.191", "Si -7.724 -3.920 33.675", "Si -7.820 -1.853 34.758", "Si -5.542 -5.683 36.724", "Si -7.786 -1.938 29.526", "Si -5.862 -5.769 30.904", "Si -5.831 -3.859 32.274", "Si -3.975 -7.637 33.716", "Si -3.781 -5.712 35.130", "Si -9.814 -9.515 36.324", "Si -3.929 -9.577 29.533", "Si -5.858 -1.953 30.867", "Si -9.747 -11.515 32.105", "Si -3.909 -3.863 33.649", "Si -3.962 -1.866 34.888", "Si -1.807 -5.147 36.386", "Si -3.923 -5.785 29.557", "Si -9.694 -9.540 30.876", "Si -9.698 -7.692 32.379", "Si -7.887 -11.545 33.483", "Si -7.894 -9.731 34.969", "Si -1.996 -1.575 36.161", "Si -7.790 -5.772 29.551", "Si -5.862 -9.564 30.888", "Si -5.866 -7.661 32.305", "Si -11.645 -11.483 33.458", "Si -4.077 -9.640 34.961", "Si -5.944 -1.785 36.170", "Si -10.868 -11.438 37.164", "Ti -4.512 -7.204 38.792", "Ti -10.289 -9.951 39.116", "Ti -1.562 -0.212 38.450", "Ni -6.834 -9.422 38.320", "Si -5.082 -9.634 39.829", "Si -9.523 -7.751 38.000", "Si -8.026 -11.314 38.878", "Ti -6.207 -5.621 41.377", "Ti -4.444 -8.261 41.805", "Ti -7.299 -10.134 41.121", "Ti -9.161 -7.399 40.613", "Si -3.677 -6.053 40.865", "Si -6.675 -7.804 40.016", "Si -9.860 -9.618 41.634", "Ti -6.217 -1.561 38.848", "Ti -4.561 -4.170 39.136", "Ti -7.569 -6.049 38.332", "Ti -1.547 -3.303 38.145", "Si -7.087 -3.913 39.735", "Si -3.735 -1.960 38.193", "Si -6.673 -3.672 37.406", "Si -2.451 -5.583 38.805", "Ti -4.223 -11.404 41.426", "Ti -6.332 -2.520 41.793", "Ti -1.591 -4.366 41.018", "Ti -3.299 -1.643 40.729", "Si -5.511 -0.262 40.876", "Si -0.760 -1.971 40.106", "Si -4.102 -3.867 41.636", "Si -6.080 -10.604 36.172", "Si -6.993 -7.962 42.393", "Ti -8.018 -3.947 44.087", "Ti -6.259 -6.625 44.467", "Ti -9.152 -8.435 43.778", "Ti -3.240 -5.759 43.387", "Si -8.789 -6.299 45.086", "Si -5.482 -4.400 43.531", "Si -8.415 -6.079 42.725", "Si -4.009 -7.977 44.323", "Ti -2.148 -2.271 46.765", "Ti -8.073 -4.962 47.143", "Ti -3.276 -6.777 46.455", "Ti -5.055 -4.099 46.058", "Si -2.916 -4.638 47.767", "Si -7.297 -2.732 46.225", "Si -2.517 -4.411 45.431", "Si -5.827 -6.317 47.003", "Ti -3.979 -0.605 49.420", "Ti -2.203 -3.308 49.802", "Ti -5.099 -5.107 49.156", "Ti -6.867 -2.435 48.761", "Si -4.715 -2.963 50.496", "Si -1.421 -1.074 48.911", "Si -4.346 -2.751 48.122", "Si -7.654 -4.658 49.681", "Ti -9.635 -10.484 52.133", "Ti -4.007 -1.614 52.528", "Ti -6.910 -3.435 51.829", "Ti -0.989 -0.756 51.433", "Si -6.541 -1.296 53.156", "Si -7.087 -10.945 51.591", "Si -6.144 -1.068 50.813", "Si -1.759 -2.974 52.371", "Si -4.125 -10.956 53.485", "Si -1.180 -2.228 42.426", "Ti -6.111 -9.705 44.065", "Ti -0.467 -0.853 44.479", "Ti -3.378 -2.670 43.766", "Ti -8.986 -11.526 43.389", "Si -3.009 -0.530 45.103", "Si -3.544 -10.167 43.540", "Si -2.588 -0.316 42.772", "Si -5.923 -2.205 44.320", "Ti -7.932 -8.041 46.757", "Ti -6.143 -10.735 47.151", "Ti -5.201 -1.002 46.458", "Ti -10.830 -9.868 46.062", "Si -8.691 -10.410 47.770", "Si -5.381 -8.509 46.222", "Si -8.290 -10.183 45.434", "Si -7.748 -0.541 47.010", "Ti -9.754 -6.378 49.420", "Ti -7.977 -9.081 49.805", "Ti -10.875 -10.880 49.160", "Ti -4.943 -8.206 48.758", "Si -10.492 -8.736 50.496", "Si -7.196 -6.850 48.907", "Si -10.122 -8.524 48.124", "Si -5.728 -10.430 49.683", "Ti -3.860 -4.710 52.133", "Ti -9.781 -7.388 52.528", "Ti -4.986 -9.209 51.829", "Ti -6.764 -6.531 51.433", "Si -4.616 -7.071 53.156", "Si -9.012 -5.170 51.591", "Si -4.220 -6.841 50.811", "Si -7.533 -8.748 52.371", "Si -6.050 -5.181 53.485"]}, "notes_on_the_results": {"warnings": ["At the interface r²SCAN puts Ni 0.74 eV lower in place of Si, so the main values aren't those of its lowest site."]}, "run_times": ["r²SCAN relaxation in our DFT code (243 atoms): 410 s on 16 vCPUs (AMD EPYC).", "search of the dopant's sites with the learned potential PET-MAD (243 atoms): 1,618 s on 16 vCPUs (AMD EPYC).", "r²SCAN relaxation in our DFT code, 32 runs (243 to 486 atoms): 495 to 1,558 s each on 32 vCPUs (AMD EPYC).", "r²SCAN single point in our DFT code, 12 runs (2 to 243 atoms): 3 to 315 s each on 16 vCPUs (AMD EPYC).", "r²SCAN single point in our DFT code, 15 runs (243 to 486 atoms): 267 to 728 s each on 32 vCPUs (AMD EPYC).", "HSE06 single point in our DFT code, 5 runs (243 atoms): 233 to 476 s each on 60 vCPUs (AMD EPYC, Intel Xeon).", "HSE06 single point in our DFT code, 5 runs (243 atoms): 135 to 183 s each on 32 vCPUs (AMD EPYC).", "HSE06 single point in our DFT code (2 atoms): 7 s on 16 vCPUs (AMD EPYC).", "HSE06 single point in our DFT code (8 atoms): 90 s on 16 vCPUs (AMD EPYC).", "r²SCAN band edges of a bulk crystal in our DFT code, 2 runs (2 atoms): 5 s each on 16 vCPUs (AMD EPYC).", "HSE06 band edges of a bulk crystal in our DFT code (2 atoms): 7 s on 16 vCPUs (AMD EPYC)."]}